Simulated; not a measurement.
{"material": "amorphous SiO₂/largely crystalline HfO₂ with an oxide layer of P, at 3.6×10¹⁴ cations/cm²", "family": "thinner and thicker dipole layers between amorphous silica and largely crystalline hafnia", "design": {"dopant": "P", "codopant": null, "share": 50, "cations": 4}, "added_cations_1e14_per_cm2": {"P": 3.63}, "method": "Learned potentials made this structure. NEP89 quenched the two films, and PET-MAD relaxed them, and then, with every mass set to 25 u, melted the middle of the stack at 5000 K, held it at 3200 K for 4.5 ps, cooled it to 1400 K in 9 ps and then to 100 K, and relaxed it. r²SCAN at 500 eV (PAW, Γ point, dipole correction) then relaxed it for up to 12 steps, towards 0.12 eV/Å. Atoms tagged 0 stayed where the potentials put them, and those tagged 2 moved as one body. The undoped stacks' and crystalline oxides' values were calculated beforehand in the DFT code, with the same PAW files. A threshold shift is the vacuum step of a blank, which is the same stack with a layer of HfO₂, less this stack's. In trials with P alone, at eight cations a cell, no chain of bonds joined the silica to the hafnia in 3 of 16 cells. The shift of such a cell is that of two separate faces with the oxide between them, and not of a bonded gate stack. The blank's layer has as many cations as this one. What HSE06 adds to the blank is taken from a blank with eight. No cell was tested for whether bonds still join the silica to the hafnia.", "check_against_measurements": "At this dose the method failed its check. With La, Al and Y, mean shifts from the blank were 0.165 V off, where predicting no shift gives 0.166, though the three came out in the measured order. From the stack with no layer, which wasn't the check's zero, they were 0.05 V off. The measured values were interpolated or scaled from other doses, and the other elements and quantities are unchecked at this one. No measured shift was compared for P.", "limits": "There is no silicon channel, gate metal or fixed charge, and the layer was put at the interface by hand. The potentials have no explicit long-range electrostatics. PET-MAD's energies favour large dipoles more than r²SCAN's do, so it probably exaggerates differences between layers. The slab's free faces can set its gap. The melt's height is fixed by an assumed volume for each oxide, which the added thickness mostly repeats.", "note": "This is one small glass. Its step scatters from glass to glass by 0.6 to 1.2 V, depending on the layer, so only the mean of many is a prediction. A state's shares are as the DFT code divides it among the atoms, and another division would give other shares.", "zero_of_the_shifts": "The blank only adds HfO₂ to HfO₂, which should shift nothing, yet its vacuum step lies 0.21 ± 0.05 V from that of the stack with no layer, for an unknown cause. So the zero of these shifts is unsure by about that much, and those from the blank were mostly more negative than the measured ones.", "threshold_shift_of_all_cells_V": {"mean": -0.43, "standard_error": 0.091, "cells": 123, "mean_from_the_stack_with_no_layer": -0.207}, "r2SCAN": {"vacuum_step_hafnia_less_silica_eV": -0.788, "slab_gap_eV": 4.02, "highest_filled_state_shares": {"Si": 0.0, "O": 0.96, "Hf": 0.04, "P": 0.0}, "lowest_empty_state_shares": {"Si": 0.0, "O": 0.46, "Hf": 0.54, "P": 0.0}, "threshold_shift_V": -0.394, "largest_force_left_eV_per_angstrom": 0.078, "dopants": {"P": {"effective_coordination_number": 3.96, "oxygen_bond_angstrom": 1.538, "share_of_its_oxygens_on_Si": 0.12, "share_of_its_oxygens_on_Hf": 0.88}}, "Si_O_Si_bridges": 47, "oxygens_on_one_Si": 2, "O_O_bonds": 0}, "structure_from_the_learned_potentials": {"cell_angstrom": [10.5, 10.5, 29.0], "elements": "Si Si O O O Si O Si Si O O Si O O Si O O O O O O Si O O Si Si Si Si O O O Si O O O O Si O Si O O O O O Si O O O Si O O Si O Si O O Si O O O Si O Si O O O O O Si O Si O O O O Hf O Hf O Hf O O Hf O Hf Hf O O Hf O O O Hf O Hf O Hf O O O Hf O Hf O Hf Hf O Hf O O O O O O O O O O O O Hf O O O O Hf Hf O O Hf O O O Hf Hf Hf O Hf O O Hf O O O O O O O P O P P O O O P O O", "tags": "01101100010001111011011010111101100111011111110010010011101000001100010021211111222212222112121221111122111221211121212122121212122221222111221111111111111111", "positions_angstrom": [[5.265, 9.789, 6.438], [7.52, 5.794, 9.437], [2.399, 4.441, 15.432], [4.364, 3.748, 6.843], [8.622, 5.391, 10.574], [1.694, 4.552, 13.957], [2.082, 4.79, 7.494], [4.171, 7.804, 8.452], [0.012, 1.104, 7.165], [3.503, 9.684, 12.152], [4.382, 6.175, 8.171], [0.307, 8.926, 6.174], [2.952, 1.602, 7.648], [9.462, 1.622, 13.255], [9.286, 8.475, 11.536], [8.189, 3.786, 13.253], [6.556, 5.571, 12.463], [5.263, 8.869, 7.816], [10.09, 3.425, 11.439], [9.354, 10.067, 11.762], [6.665, 4.502, 8.964], [3.878, 8.234, 11.585], [1.794, 2.932, 9.385], [0.81, 10.486, 6.277], [10.237, 0.29, 12.889], [8.231, 9.89, 6.411], [1.199, 6.762, 12.256], [6.599, 7.034, 11.815], [2.812, 4.194, 12.851], [1.269, 0.538, 12.456], [0.596, 0.721, 8.663], [6.774, 3.972, 12.527], [0.12, 7.949, 12.293], [3.448, 6.298, 5.802], [4.139, 8.991, 5.512], [7.953, 7.843, 12.17], [2.745, 0.531, 11.776], [6.85, 3.138, 11.101], [2.056, 1.378, 8.981], [2.696, 7.228, 11.978], [9.392, 8.196, 9.969], [10.087, 9.959, 14.277], [6.543, 6.849, 10.19], [5.384, 3.443, 13.204], [10.103, 4.749, 10.521], [3.58, 1.807, 12.254], [1.498, 8.148, 5.383], [10.365, 4.466, 8.97], [9.646, 3.172, 12.973], [6.758, 9.815, 5.752], [2.825, 8.132, 7.593], [5.8, 3.46, 9.888], [8.307, 6.558, 8.263], [2.994, 7.885, 5.986], [3.991, 8.18, 9.983], [2.712, 0.537, 10.158], [4.052, 3.345, 12.262], [8.932, 0.849, 6.802], [0.736, 5.741, 11.091], [9.318, 9.075, 5.484], [3.603, 5.219, 7.063], [0.397, 2.699, 7.055], [4.455, 2.186, 7.45], [5.073, 0.924, 6.613], [4.463, 3.895, 10.759], [1.211, 6.062, 13.714], [5.297, 2.321, 8.849], [10.45, 8.149, 7.592], [1.056, 3.74, 8.163], [5.283, 7.836, 12.252], [9.045, 8.014, 8.422], [8.076, 9.159, 7.844], [2.069, 5.648, 23.558], [7.29, 0.425, 16.014], [9.064, 5.648, 23.554], [0.466, 10.343, 18.925], [9.641, 3.627, 17.108], [3.857, 3.778, 19.003], [9.98, 8.087, 15.804], [7.424, 8.769, 19.305], [9.057, 2.839, 23.614], [2.063, 0.398, 23.564], [0.315, 1.69, 23.192], [0.319, 0.436, 21.608], [6.041, 9.387, 15.958], [9.071, 9.527, 22.094], [9.069, 0.4, 23.565], [0.314, 3.163, 21.805], [3.816, 6.938, 23.19], [2.24, 0.377, 17.935], [8.522, 6.927, 19.507], [5.566, 8.088, 23.617], [6.543, 1.58, 19.81], [5.562, 0.398, 23.55], [7.361, 5.164, 19.374], [7.324, 0.431, 21.608], [2.067, 4.276, 22.086], [9.068, 4.278, 19.988], [0.432, 5.612, 18.578], [10.074, 1.688, 18.732], [8.37, 1.559, 17.208], [5.71, 9.792, 19.998], [9.062, 4.274, 22.088], [7.302, 5.684, 21.608], [10.487, 7.102, 19.67], [3.776, 10.241, 19.233], [0.374, 3.63, 13.929], [5.559, 4.278, 22.09], [2.069, 2.84, 23.614], [0.447, 8.429, 18.371], [2.066, 8.09, 23.616], [4.013, 5.723, 18.361], [7.517, 0.343, 18.638], [2.093, 3.88, 19.964], [7.321, 8.409, 21.805], [7.047, 7.994, 14.846], [5.562, 5.646, 23.568], [9.207, 9.425, 20.009], [3.804, 0.429, 21.602], [7.364, 2.86, 18.572], [5.567, 9.52, 22.087], [5.559, 2.838, 23.614], [4.669, 10.234, 17.368], [3.817, 8.405, 21.797], [3.782, 8.165, 18.893], [3.811, 1.689, 23.184], [3.16, 0.078, 16.06], [3.813, 3.152, 21.789], [5.636, 4.196, 19.966], [7.316, 6.938, 23.192], [0.319, 8.409, 21.795], [0.321, 5.686, 21.603], [7.309, 3.158, 21.795], [0.291, 3.659, 18.938], [0.319, 6.942, 23.186], [2.068, 9.526, 22.088], [3.82, 5.682, 21.606], [8.24, 7.172, 16.029], [7.561, 8.471, 17.384], [2.006, 9.729, 20.083], [7.312, 1.692, 23.186], [9.071, 8.088, 23.617], [4.603, 1.782, 19.3], [7.705, 5.345, 17.307], [1.9, 3.236, 17.568], [7.66, 3.142, 15.901], [1.574, 9.411, 15.609], [5.094, 7.507, 16.861], [2.814, 3.252, 16.343], [2.736, 1.984, 15.488], [0.055, 9.486, 15.668], [8.492, 4.323, 16.344], [6.023, 6.977, 19.145], [4.196, 3.43, 16.957], [4.507, 9.907, 14.836], [4.685, 7.106, 18.27], [10.072, 10.489, 16.746], [8.944, 5.336, 15.3]]}, "structure_after_r2SCAN": {"cell_angstrom": [10.5, 10.5, 29.0], "elements": "Si Si O O O Si O Si Si O O Si O O Si O O O O O O Si O O Si Si Si Si O O O Si O O O O Si O Si O O O O O Si O O O Si O O Si O Si O O Si O O O Si O Si O O O O O Si O Si O O O O Hf O Hf O Hf O O Hf O Hf Hf O O Hf O O O Hf O Hf O Hf O O O Hf O Hf O Hf Hf O Hf O O O O O O O O O O O O Hf O O O O Hf Hf O O Hf O O O Hf Hf Hf O Hf O O Hf O O O O O O O P O P P O O O P O O", "tags": "01101100010001111011011010111101100111011111110010010011101000001100010021211111222212222112121221111122111221211121212122121212122221222111221111111111111111", "positions_angstrom": [[5.265, 9.789, 6.438], [7.547, 5.777, 9.448], [2.411, 4.248, 15.562], [4.364, 3.748, 6.843], [8.653, 5.364, 10.58], [1.775, 4.446, 14.058], [2.082, 4.79, 7.494], [4.171, 7.804, 8.452], [0.012, 1.104, 7.165], [3.512, 9.621, 12.15], [4.382, 6.175, 8.171], [0.307, 8.926, 6.174], [2.952, 1.602, 7.648], [9.502, 1.553, 13.301], [9.313, 8.385, 11.576], [8.245, 3.746, 13.29], [6.574, 5.5, 12.469], [5.263, 8.869, 7.816], [10.066, 3.324, 11.427], [9.412, 9.959, 11.882], [6.665, 4.502, 8.964], [3.89, 8.167, 11.597], [1.798, 2.932, 9.38], [0.81, 10.486, 6.277], [10.29, 0.213, 12.988], [8.231, 9.89, 6.411], [1.241, 6.64, 12.318], [6.615, 6.975, 11.841], [2.92, 4.102, 12.975], [1.305, 0.484, 12.498], [0.596, 0.721, 8.663], [6.836, 3.909, 12.54], [0.12, 7.792, 12.33], [3.448, 6.298, 5.802], [4.139, 8.991, 5.512], [7.966, 7.777, 12.212], [2.764, 0.478, 11.788], [6.907, 3.111, 11.089], [2.056, 1.378, 8.981], [2.708, 7.152, 11.967], [9.384, 8.188, 9.984], [10.217, 9.929, 14.409], [6.568, 6.818, 10.214], [5.476, 3.326, 13.226], [10.114, 4.674, 10.542], [3.631, 1.73, 12.275], [1.498, 8.148, 5.383], [10.365, 4.466, 8.97], [9.688, 3.097, 12.989], [6.758, 9.815, 5.752], [2.825, 8.132, 7.593], [5.828, 3.441, 9.903], [8.307, 6.558, 8.263], [2.994, 7.885, 5.986], [4.008, 8.151, 9.99], [2.699, 0.537, 10.169], [4.124, 3.258, 12.318], [8.932, 0.849, 6.802], [0.774, 5.59, 11.18], [9.318, 9.075, 5.484], [3.603, 5.219, 7.063], [0.397, 2.699, 7.055], [4.455, 2.186, 7.45], [5.073, 0.924, 6.613], [4.502, 3.838, 10.813], [1.334, 5.973, 13.796], [5.297, 2.321, 8.849], [10.45, 8.149, 7.592], [1.056, 3.74, 8.163], [5.288, 7.764, 12.274], [9.045, 8.014, 8.422], [8.076, 9.159, 7.844], [2.07, 5.387, 23.832], [7.293, 0.177, 16.295], [9.066, 5.387, 23.829], [0.49, 10.099, 19.15], [9.681, 3.394, 17.369], [3.874, 3.527, 19.224], [9.962, 7.999, 15.877], [7.44, 8.515, 19.568], [9.059, 2.578, 23.888], [2.065, 0.137, 23.838], [0.317, 1.429, 23.466], [0.321, 0.175, 21.882], [6.042, 9.143, 16.22], [9.072, 9.266, 22.369], [9.071, 0.138, 23.84], [0.316, 2.902, 22.08], [3.818, 6.677, 23.464], [2.26, 0.155, 18.195], [8.532, 6.67, 19.795], [5.567, 7.827, 23.891], [6.559, 1.325, 20.072], [5.563, 0.137, 23.825], [7.378, 4.903, 19.636], [7.326, 0.17, 21.882], [2.069, 4.015, 22.361], [9.066, 4.007, 20.258], [0.435, 5.395, 18.901], [10.1, 1.446, 18.995], [8.381, 1.328, 17.462], [5.72, 9.552, 20.264], [9.063, 4.012, 22.362], [7.304, 5.423, 21.882], [10.487, 6.922, 19.941], [3.783, 9.982, 19.498], [0.437, 3.56, 13.914], [5.561, 4.017, 22.365], [2.07, 2.579, 23.889], [0.378, 8.205, 18.557], [2.068, 7.829, 23.89], [4.029, 5.484, 18.632], [7.568, 0.095, 18.926], [2.12, 3.578, 20.213], [7.322, 8.148, 22.079], [7.054, 7.732, 15.11], [5.563, 5.385, 23.843], [9.235, 9.137, 20.286], [3.806, 0.168, 21.877], [7.36, 2.606, 18.823], [5.568, 9.258, 22.361], [5.56, 2.577, 23.889], [4.681, 9.983, 17.63], [3.819, 8.144, 22.072], [3.802, 7.917, 19.178], [3.813, 1.428, 23.458], [3.193, -0.099, 16.317], [3.815, 2.891, 22.064], [5.637, 3.94, 20.228], [7.317, 6.676, 23.466], [0.321, 8.148, 22.069], [0.322, 5.424, 21.877], [7.31, 2.897, 22.07], [0.309, 3.432, 19.204], [0.321, 6.681, 23.46], [2.069, 9.265, 22.363], [3.822, 5.42, 21.88], [8.308, 6.97, 16.259], [7.601, 8.212, 17.648], [1.992, 9.458, 20.337], [7.313, 1.431, 23.46], [9.073, 7.827, 23.892], [4.623, 1.532, 19.538], [7.764, 5.112, 17.57], [1.897, 3.111, 17.754], [7.72, 2.927, 16.122], [1.609, 9.255, 15.815], [5.103, 7.272, 17.135], [2.812, 3.09, 16.532], [2.732, 1.793, 15.717], [0.092, 9.378, 15.804], [8.546, 4.1, 16.598], [6.04, 6.731, 19.412], [4.2, 3.248, 17.148], [4.526, 9.709, 15.09], [4.704, 6.863, 18.542], [10.099, 10.349, 16.903], [9.019, 5.114, 15.564]]}, "run_times": ["melt and quench of 2 cells with the learned potential PET-MAD, 64 runs (158 atoms): 2,179 to 6,415 s each on 4 vCPUs (AMD EPYC, Intel Xeon).", "r²SCAN relaxation, 128 runs (158 atoms): 103 to 735 s each on 16 vCPUs (AMD EPYC, Intel Xeon).", "HSE06 single point, 4 runs (158 atoms): 361 to 470 s each on 16 vCPUs (AMD EPYC)."]}